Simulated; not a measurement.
{"formula": "SrLa2Pd4Ge4", "space_group": "Immm", "property": "optical response and colour of a metal", "method": {"name": "r²SCAN", "program": "dft", "known_error": "In our tests on 21 metals, its reflectance near 633 nm missed the measured one by 4 percentage points in the median, but by 19 to 28 in copper, TiN and AuAl₂, and in an earlier test by 38 in VN."}, "notes": ["The spectrum is that of independent particles, without local fields or spin–orbit coupling. The free electrons' damping isn't calculated, but taken as 0.1 eV. The transitions between bands are smeared by 0.1 eV, and their lifetimes, which would smooth peaks and dips, are left out.", "A reflectance is a flat surface's at normal incidence, and the colour is that of its mirror reflection in daylight. They and ε are means over polarisations. The film is free-standing and has that mean ε, and the sunlight is AM1.5G. The sphere is far smaller than the wavelength, and a value for a range is a mean over photon energy. The dip is the lowest clear local minimum from 390 to 750 nm, and its place is only rough.", "r²SCAN misplaces the f levels of La, so the transitions from or to them are unreliable.", "The lowest plasmon is taken as the first energy at which ε₁ rises through zero with an ε₂ under 2, or under 5 if that zero is sharp. The strongest peak of energy loss can lie far higher. Over 8 eV ε₁ often grazes zero, so the plasmon can be many eV wide, and another zero could have counted. Its energy hasn't been tested against measurement."], "structure": {"cell": {"a": 4.301, "b": 4.372, "c": 25.241}, "sites": [["Sr", "2a", 0, 0, 0], ["La", "4j", 0.5, 0, 0.3522], ["Pd", "4i", 0, 0, 0.2491], ["Pd", "4j", 0.5, 0, 0.099], ["Ge", "4i", 0, 0, 0.4503], ["Ge", "4j", 0.5, 0, 0.1978]], "relaxed_in": "r²SCAN", "starting_structure": "a calculated one from the Open Quantum Materials Database"}, "values": {"unscreened_plasma_energy_of_free_electrons_eV": 3.54, "least_unscreened_plasma_energy_over_polarisations_eV": 2.79, "polarisation_of_plasmon_and_onset": "along a", "lowest_plasmon_eV": 12.67, "interband_onset_eV": null, "reflectance_percent": {"450 nm": 35, "550 nm": 40, "633 nm": 49, "650 nm": 49}, "permittivity_at_633_nm": {"ε1": -0.56, "ε2": 9.4}, "dip_in_reflectance": {"wavelength_nm": 430, "reflectance_percent": 33}, "interband_ε2": {"0.5 eV": 64, "0.75 eV": 49, "1 eV": 30, "1.25 eV": 21, "1.5 eV": 12, "2 eV": 9.4, "3 eV": 8.7, "5 eV": 7.0}, "plasmonic_quality_−ε1/ε2_at_633_nm": 0.06, "colour_CIELAB": {"L*": 71, "a*": 4, "b*": 8, "C*": 8}, "sunlight_absorbed_by_an_opaque_piece_percent": 46, "daylight_through_a_10_nm_film_percent": 43, "width_of_hyperbolic_range_eV": 0.0, "absorption_of_a_small_sphere_in_water_um2_per_um3": {"400 to 700 nm": 22, "700 to 1350 nm": 8.3}, "mean_interband_ε2_from_800_to_2500_nm": 33}, "ground_state": {"method": "r²SCAN", "program": "dft", "energy_above_hull_meV_per_atom": 15, "magnetic_order": "none"}, "notes_on_the_results": {"notes": ["The free electrons' plasma energy is 3.54 eV (3.9 along a, 3.8 along b and 2.8 along c). The plasmon is given for light polarised along a, where the crystal conducts best. That polarisation's ε₁ first rises through zero at 1.45 eV, but with an ε₂ of 6.3 that is too damped to count as a plasmon. The lowest zero that is sharp, or has little loss, is the plasmon at 12.67 eV.", "Up to 8 eV, the mean ε₂ of the transitions between bands has a local peak of 10 at 3.4 eV. For light polarised along a, the ε₂ of the transitions between bands is already over 1 at 0.3 eV, the lowest energy that is looked at, so no onset is given. A clear window, in which it stays under 1 just above the plasmon, is looked for only where the plasmon lies under 5 eV.", "At 633 nm, by axis, ε is 7.0 + 8.6i along a, −1.9 + 13i along b and −6.8 + 6.9i along c. Depending on the polarisation, it reflects 33% along a, 49% along b and 63% along c, a contrast of 30 points.", "Between 0.5 and 5 eV, a small sphere of it in water absorbs with its most prominent peak at 2.71 eV, where its cross-section for each volume is 27 μm² per μm³ and ε is 0.06 + 6.4i for the polarisation that absorbs most. By 5 eV that cross-section has risen further, to 56. The sphere's plasmon needs ε₁ near −3.5 and a small ε₂.", "From 5.78 eV to 7.78 eV, ε₁ is negative for one polarisation and positive for another, and that is the widest of several such stretches. But to count as hyperbolic it has to be larger in size than ε₂ in both, and no such range is 0.05 eV wide. Within that stretch it comes nearest at 7.46 eV, where ε is 0.91 + 5.1i along a, −0.43 + 4.5i along b and −0.78 + 4.4i along c."]}, "run_times": {"this_property": ["r²SCAN single point with independent-particle optics (11 atoms, 240 k-points, 200 bands, k·p interpolation between the k-points): 3.7 min on 4 vCPUs (AMD EPYC)."]}}